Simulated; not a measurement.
{"formula": "ZrNi2Ge2", "space_group": "P4/nmm", "property": "relaxed structure and formation energy", "method": {"name": "r²SCAN", "program": "dft", "known_error": "On alloys and other crystals with few anions or none in our tests, it missed measured formation enthalpies by 0.05 eV per atom and volumes by 1.5% on average. Its competing phases and elements may have used any of our builds. Put on one zero, their energies agreed within 0.13 meV per atom in nine of ten, but about one magnetic run in fifty ended in another state."}, "notes": ["A learned potential took the relaxation's first steps, and DFT finished it. No distortion of lower symmetry was looked for, except any that an order of spins or orbitals brings, so the crystal may be unstable against one.", "The hull is built from a list of measured and predicted phases of these elements, in the same method. Most of those were relaxed by a learned potential and then loosely by DFT, which in a few left the potential's cell as it was.", "In our tests the cohesive energies of 22 transition metals missed by 0.4 eV per atom on average, and a compound carries its elements' errors in proportion.", "The states at the Fermi level are averaged over about 0.1 eV.", "A label such as Ni1 counts that element's sites, in the structure's order.", "The formation energy is relative to ω-Zr (lower in r²SCAN than its usual form), ferromagnetic fcc Ni and diamond Ge."], "values": {"formation_energy_eV_per_atom": -0.567, "energy_above_hull_meV_per_atom": 59, "cohesive_energy_eV_per_atom": 5.12, "band_gap_eV": 0.0, "states_at_fermi_level_per_eV_per_atom": 0.4, "unenhanced_sommerfeld_coefficient_mJ_per_K2_per_mol_of_atoms": 0.93, "density_g_per_cm3": 8.06, "volume_Å3_per_atom": 14.59, "magnetic_order": "none", "dimensions_of_bonding": 3, "is_polar": false, "nearest_neighbours_Å": {"Ni–Ge": 2.27, "Zr–Ge": 2.9}, "neighbours": {"Zr": "8 Ge (4 at 2.90 and 4 at 3.22 Å) and 8 Ni (4 at 2.98 and 4 at 3.05 Å)", "Ni1": "4 Ge at 2.34 Å, 4 Ni at 2.71 Å and 4 Zr at 3.05 Å [distorted cuboctahedron]", "Ni2": "5 Ge (1 at 2.27 and 4 at 2.35 Å) and 4 Zr at 2.98 Å", "Ge1": "4 Ni at 2.35 Å, 4 Ge at 2.71 Å and 4 Zr at 3.22 Å [distorted cuboctahedron]", "Ge2": "5 Ni (1 at 2.27 and 4 at 2.34 Å) and 4 Zr at 2.90 Å"}, "shortest_distances_of_other_pairs_Å": {"Zr–Zr": 3.83}, "lowest_mixture_of_other_formulas": [{"formula": "Zr3Ni4Ge4", "space_group": "Immm", "share_of_atoms": 0.733, "formation_energy_eV_per_atom": -0.759, "structure_is_by_analogy": true}, {"formula": "NiGe", "space_group": "Pnma", "share_of_atoms": 0.267, "formation_energy_eV_per_atom": -0.263, "structure_is_from": "the Materials Project"}], "energy_above_that_mixture_meV_per_atom": 59}, "structure": {"origin_choice": 2, "cell": {"a": 3.833, "c": 9.93}, "sites": [["Zr", "2c", 0.25, 0.25, 0.2388], ["Ni", "2a", 0.75, 0.25, 0], ["Ni", "2c", 0.25, 0.25, 0.6366], ["Ge", "2b", 0.75, 0.25, 0.5], ["Ge", "2c", 0.25, 0.25, 0.8647]], "relaxed_in": "r²SCAN", "before_relaxation": {"source": "a calculated one from the Alexandria database", "space_group": "P4/nmm", "origin_choice": 2, "cell": {"a": 3.883, "c": 9.963}, "sites": [["Zr", "2c", 0.25, 0.25, 0.2388], ["Ni", "2a", 0.75, 0.25, 0], ["Ni", "2c", 0.25, 0.25, 0.6361], ["Ge", "2b", 0.75, 0.25, 0.5], ["Ge", "2c", 0.25, 0.25, 0.8647]]}}, "notes_on_the_results": {"notes": ["Another structure of this formula, one built by analogy with a form of ZrNi₂Si₂, in space group I4/mmm, lies 10 meV per atom below the crystal. That structure has a formation energy of −0.578 eV per atom and 14.6 Å³ per atom, and is listed with 5 atoms in its primitive cell. On its own mesh of k-points, that structure's gap is zero in r²SCAN.", "No lower state came from starting with parallel or opposed spins."]}, "run_times": {"relaxation_and_ground_state": ["The learned potential PET-OMat, first guess at the structure, which DFT may not use (10 atoms): 8 s on 4 vCPUs (Intel Xeon).", "r²SCAN single point, 7 runs (10 atoms): from 9 s (72 k-points, spin-polarised) to 21 s (256 k-points, spin-polarised, light settings) on 4 vCPUs, summing to 1.8 min.", "r²SCAN single point, 3 runs (20 atoms, 128 k-points, spin-polarised, light settings): 25 to 29 s each on 16 vCPUs (Intel Xeon), summing to 80 s.", "r²SCAN relaxation (10 atoms, 256 k-points, 6 steps): 19 s on 4 vCPUs (Intel Xeon).", "r²SCAN single point with band energies (10 atoms, 300 k-points, bands at 160 k-points): 7 s on 16 vCPUs (AMD EPYC).", "Together these used 32 vCPU-minutes."]}}